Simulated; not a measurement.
{"formula": "PdPtAgZn", "space_group": "P4mm", "property": "orbital make-up of the electronic states", "method": {"name": "r²SCAN, with Löwdin's projections of the states", "program": "our DFT code", "known_error": "In our tests on 61 crystals, our DFT code and VASP agreed within 0.05 eV on a centre and 1 point on a share nine times in ten, but another choice of orbitals often changes a share by 10 to 60% of itself, and typically moves a centre by 0.1 eV, or by 0.3 for an early metal's d and 0.7 for a metal's p."}, "notes": ["Our DFT code projects the states on free atoms' orbitals, made orthogonal by Löwdin's method, and our own script averages over energy, so counts and shares are approximate.", "A shell's centre is the mean energy of the middle 80% of its filled states, over all its element's atoms, and its marks are the means around their 10% and 90% points. Its count includes its share of the bonds, so a formally empty shell has one too.", "In our tests against measurement (in arXiv:1505.05245 and arXiv:2007.11150), r²SCAN put the d states of Zn and Cd 1.6 to 3.2 eV too high.", "Energies are from the Fermi level, and states are counted down to −12 eV, or −17 for Zn 3d. A shell may have gaps between its marks, so its centre is a mean and needn't be a level. Weight in a distant band can pull a mark far out, and the centre too.", "Densities of states are of both spins, and are converged to about 5%, except beside narrow peaks and in dips. Those at the Fermi level are averaged over about 0.1 eV, so beside a steep edge they take in its tail.", "These states are calculated without spin–orbit coupling, which would split Pt 5d."], "caution": "Some of these results are doubtful; see the notes after them.", "structure": {"cell": {"a": 2.897, "c": 7.178}, "sites": [["Pd", "1a", 0, 0, 0], ["Pt", "1a", 0, 0, 0.4472], ["Ag", "1b", 0.5, 0.5, 0.7264], ["Zn", "1b", 0.5, 0.5, 0.2227]], "relaxed_in": "r²SCAN", "starting_structure": "a calculated one from the Alexandria database"}, "values": {"filled_shells": {"Pd 4d": {"electrons_per_atom": 9.6, "centre_eV": -2.48, "lower_mark_eV": -4.7, "upper_mark_eV": -1.1}, "Pt 5d": {"electrons_per_atom": 9.3, "centre_eV": -2.79, "lower_mark_eV": -5.5, "upper_mark_eV": -1.0}, "Ag 4d": {"electrons_per_atom": 9.8, "centre_eV": -4.29, "lower_mark_eV": -5.5, "upper_mark_eV": -2.2}, "Zn 3d": {"electrons_per_atom": 10.0, "centre_eV": -7.13, "lower_mark_eV": -7.5, "upper_mark_eV": -6.0}}, "states_at_the_fermi_level_per_eV_per_atom": 0.28, "mean_states_per_eV_per_atom_in_ranges_from_the_fermi_level": {"−1.5 to 0 eV": 0.98, "−0.3 to 0 eV": 0.31, "0 to 0.3 eV": 0.26, "0 to 1.5 eV": 0.23}, "shares_at_the_fermi_level_percent": {"Pt 5d": 27, "Pd 4d": 14, "Ag 4d": 6, "Zn 3d": 1, "the rest": 52}, "states_at_the_fermi_level_per_eV_per_atom_of_its_element": {"Pd 4d": 0.15, "Pt 5d": 0.3, "Ag 4d": 0.07, "Zn 3d": 0.009}}, "ground_state": {"method": "r²SCAN", "program": "our DFT code", "energy_above_hull_meV_per_atom": 12, "magnetic_order": "none"}, "notes_on_the_results": {"notes": ["Within 1.5 eV of the Fermi level the density of states, per eV and atom and averaged over about 0.1 eV, is highest (1.99) at −1.45 eV. Within 1.5 eV of the Fermi level it is lowest (0.21) at +0.75 eV.", "The rest of the states lies in shells that aren't named, such as most elements' outer s, or in no orbital, as between the atoms. At the Fermi level it is so large that the named shells are a poor description. Most metals' empty p shells aren't projected on, so their neighbours' counts and shares take in part of that weight."]}, "run_times": {"this_property": ["Our DFT code, r²SCAN single point with density of states (4 atoms, 720 k-points, 4,761-point k-mesh for the density of states): 36 s on 4 vCPUs (AMD EPYC)."]}}